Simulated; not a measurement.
{"formula": "MoPt", "space_group": "Amm2", "property": "Bader charges", "method": {"name": "r²SCAN, with Bader's analysis of the density", "program": "our DFT code", "known_error": "In our tests on over 100 crystals, our DFT code's and VASP's mean charges of an element differed by 0.01 e in the median, and by about 0.3 e at most, in perchlorates, where our DFT code's match a calculation with all the electrons."}, "notes": ["A Bader charge is not an oxidation state: in a salt it's usually smaller, and in an alloy it also counts how the atoms share the space.", "Our own script averages the atoms' charges, and gives any maximum of the density on a bond between two like atoms of a non-metal or metalloid to those atoms.", "Electrons between the atoms, as in an electride, count as an atom's unless the density has a maximum there.", "The values leave out spin–orbit coupling."], "caution": "The crystal's structure or ground state is in some doubt; see the notes after the results.", "structure": {"cell": {"a": 4.466, "b": 8.47, "c": 4.828}, "sites": [["Mo", "2a", 0, 0, 0], ["Mo", "4e", 0.5, 0.1681, 0.1487], ["Pt", "2b", 0.5, 0, 0.6433], ["Pt", "4d", 0, 0.1681, 0.4866]], "relaxed_in": "r²SCAN", "starting_structure": "a calculated one from the Alexandria database"}, "values": {"mean_charges_e": {"Mo": 0.76, "Pt": -0.76}, "mean_basin_volumes_Å3": {"Mo": 13.3, "Pt": 17.1}}, "ground_state": {"method": "r²SCAN", "program": "our DFT code", "energy_above_hull_meV_per_atom": 77, "magnetic_order": "none"}, "notes_on_the_results": {"notes": ["The remaining notes are on the crystal's structure and ground state.", "The crystal lies 77 meV per atom above another structure of this formula, one from the Materials Project in space group Pmma."]}, "run_times": {"this_property": ["Our DFT code, r²SCAN single point with Bader charges (6 atoms, 1,000 k-points): 33 s on 4 vCPUs (Intel Xeon)."]}}